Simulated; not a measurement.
{"formula": "CsCdF3", "space_group": "Pm-3m", "property": "surface energy and band edges", "of": {"face": "(2 1 0)", "termination": "half a plane of CsF, with CdF2 at 1.00 Å beneath it as cut"}, "method": {"name": "r²SCAN on a slab, with HSE06 for the band edges that are marked so", "program": "dft", "known_error": "In our tests on ten faces, ionisation energies were on average 0.4 eV off in HSE06 and 0.8 in r²SCAN, and up to 1.1 and 1.7 too low (MgO), and seven faces' affinities 0.3 and 0.4 eV off on average, and up to 0.9 and 1.2; the surface energy is untested."}, "notes": ["The band edges are the crystal's own, and leave out the face's states in the gap.", "The cut leaves half of one plane on each side, and a face that ends in a whole plane can have very different values.", "The cut breaks 22.3 Cs–F (3.16 Å) and 6.7 Cd–F (2.24 Å) bonds per nm², for the two new faces together.", "The slab is bare and stoichiometric. A learned potential (PET-OMat) chose its cut and starting positions, from which r²SCAN relaxed it, with its middle held. A reconstruction may have been missed.", "The remaining notes are on the crystal's structure and ground state.", "The gap of a halide in r²SCAN is typically 25 to 35% too narrow, by our tests."], "values": {"surface_energy_J_per_m2": 0.58, "ionisation_energy_eV": 6.56, "electron_affinity_eV": 2.41, "ionisation_energy_hse06_eV": 7.48, "electron_affinity_hse06_eV": 2.06, "gap_at_face_eV": 3.8, "filled_surface_states_above_valence_top_eV": 0.13, "empty_surface_states_below_conduction_bottom_eV": 0.22, "tensile_surface_stress_averaged_over_directions_N_per_m": 0.2, "outer_atoms_move_out_from_slab_middle_A": {"Cs": -0.11, "F": -0.06}}, "structure": {"cell": {"a": 4.476}, "sites": [["Cs", "1a", 0, 0, 0], ["Cd", "1b", 0.5, 0.5, 0.5], ["F", "3c", 0, 0.5, 0.5]], "relaxed_in": "r²SCAN", "starting_structure": "a calculated one from the Materials Project", "slab": {"atoms": 90, "thickness_A": 18.0, "surface_cell": {"a": 8.95, "b": 10.01, "gamma": 90.0}}}, "ground_state": {"method": "r²SCAN", "program": "dft", "energy_above_hull_meV_per_atom": 0, "magnetic_order": "none"}, "notes_on_the_results": {"notes": ["Another cut of this face gives 0.55 J/m², as the mean of its two sides."]}, "run_times": {"this_property": ["The learned potential PET-OMat, first guess at the structure, which DFT may not use (5 atoms): 10 s on 4 vCPUs (Intel Xeon).", "The learned potential PET-OMat, screening and relaxations of candidate slabs, 3 runs (at most 128 atoms): from 39 s (1 face) to 3.0 min (7 faces) on 16 vCPUs, summing to 5.2 min.", "r²SCAN single point, 12 runs: from 8 s (5 atoms, 150 k-points) to 54 s (30 atoms, 10 k-points, cell with vacuum) on 4 vCPUs, summing to 4.0 min.", "r²SCAN single point, 6 runs (cell with vacuum): from 17 s (35 atoms, 20 k-points) to 45 s (90 atoms, 6 k-points) on 16 vCPUs (AMD EPYC), summing to 2.7 min.", "r²SCAN relaxation in a fixed cell (15 atoms, 16 k-points, cell with vacuum, 4 steps): 11 s on 4 vCPUs (Intel Xeon 6975P-C).", "r²SCAN relaxation in a fixed cell, 7 runs (cell with vacuum): from 12 s (25 atoms, 16 k-points, 4 steps) to 72 s (90 atoms, 4 k-points, 5 steps) on 16 vCPUs (AMD EPYC), summing to 3.7 min.", "r²SCAN single point with band energies, 4 runs (cell with vacuum): from 10 s (25 atoms, 25 k-points, bands at 23 k-points) to 1.7 min (90 atoms, 6 k-points, bands at 14 k-points) on 16 vCPUs (AMD EPYC), summing to 3.4 min.", "r²SCAN single point with band energies, 2 runs (5 atoms, bands at 1 k-point): 4 s (54 k-points) and 5 s (5×5×5 k-mesh) on 4 vCPUs (AMD EPYC).", "HSE06 single point with band energies (5 atoms, 54 k-points, bands at 1 k-point): 7 s on 16 vCPUs (AMD EPYC).", "HSE06 single point, 4 runs (cell with vacuum): from 13 s (15 atoms, 9 k-points) to 1.9 min (60 atoms, 4 k-points) on 16 vCPUs (AMD EPYC), summing to 3.5 min.", "Together these used 5.3 vCPU-hours.", "These runs were for 4 cuts of its faces together."]}}